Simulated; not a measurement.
{"material": "KTa₀.₂₅Nb₀.₇₅O₃/Ba₀.₅Sr₀.₅Sn₀.₂₅Ti₀.₇₅O₃ on Ba₀.₅Sr₀.₅Sn₀.₂₅Ti₀.₇₅O₃(001)", "family": "junctions of perovskite oxides", "design": {"substrate": "Ba0.5Sr0.5Sn0.25Ti0.75O3", "face": "001", "first": "KTa0.25Nb0.75O3", "second": "Ba0.5Sr0.5Sn0.25Ti0.75O3"}, "junction": "KTa₀.₂₅Nb₀.₇₅O₃/Ba₀.₅Sr₀.₅Sn₀.₂₅Ti₀.₇₅O₃ on Ba₀.₅Sr₀.₅Sn₀.₂₅Ti₀.₇₅O₃(001)", "structure": "perovskite", "substrate": "Ba₀.₅Sr₀.₅Sn₀.₂₅Ti₀.₇₅O₃", "face": "(001)", "method": {"program": "dft", "version": "0.2.0 for most permittivities and relaxations of superlattices", "settings": "PAW at 520 eV. Each layer is relaxed in r²SCAN as a strained bulk crystal. Its band edges are those of a dielectric-dependent hybrid, which is PBE0 with its share of exact exchange set once to the inverse of the layer's electronic permittivity in r²SCAN. r²SCAN adds the shifts from a finer k-mesh and from spin–orbit coupling. The potentials at the atoms of an r²SCAN superlattice line up the two layers, whose middles are held while the interfaces relax, and the barriers are the mean of its two interfaces'."}, "check_against_measurements": {"summary": "The barrier for holes was compared with five measured junctions (Schafranek et al., 2011; Treske et al., 2015; Baniecki et al., 2017; Kim et al., 2019; Hoffmann et al., 2026), which are too few for a verdict. Two of the five are photoemission values that their authors think 0.3 and 0.4 eV too small, and two more junctions were left out since laboratories disagree. Its mean error was 0.58 eV in a value, more than the measured values' mean size of 0.34 eV, and 0.43 eV in a change between two junctions, which beats predicting no change (0.73 eV) only through one of the five. Two barriers calculated as 1.1 eV were measured as 0.16 and 0.30 eV, and one calculated as −0.54 eV as 0.15 eV. HSE06, which hadn't been chosen beforehand, did better on the same five, with 0.37 eV in a value and 0.16 eV in a change. The barrier for electrons did worse than predicting no change, with a mean error of 1.2 eV on six junctions, whose values were derived from valence offsets and gaps, or from tunnelling fits that their authors call underestimates (Kim et al., 2017 and 2019; Cho et al., 2021). Alloys and the gaps are unchecked.", "properties": {"barrier for holes": {"bar": "missed, with too few cases, an error in a change of 0.43 eV, against a bar of 0.35 and 0.73 for predicting no change, and an error in a value of 0.58 eV, against a bar of 0.17", "least_change_taken_as_resolved": "0.75 eV"}}, "failed": {"barrier for electrons": "an error in a change of 0.83 eV, against a bar of 0.13 and 0.27 for predicting no change"}}, "warnings": "An alloy is one small ordered cell, the interfaces are undoped, and the atoms don't vibrate. Whether a layer could be grown, or would relax its strain, separate or take another structure, is untested. Each bulk layer keeps a centre of inversion, so a ferroelectric is calculated unpolarised. The superlattice's free planes can polarise. In five junctions with a titanate, barring their moves in the plane changed the r²SCAN line-up by up to 0.05 eV. Relaxed in the DFT code's r²SCAN, eleven alloys' lattice constants lay from 0.1% below to 0.8% above the interpolated ones, so an alloy's strains can be out by that much. Two B cations in equal amounts are in rock-salt order, whose gap may be far from a random alloy's. The layers share an AO plane at one interface and a BO₂ plane at the other, and the barriers are the mean of the two. Those planes leave no charge even where the cations' valences differ, so any electron gas is left out.", "definitions": "The barrier for electrons is the second layer's conduction edge less the first's, and that for holes is the first's valence edge less the second's. Of the four methods, the last is the result, and the only one that the check against measurements speaks of. The substrate only sets the lattice in the plane. Strain is positive under tension, against a lattice that in an alloy is interpolated linearly between calculated ones.", "barriers_from_the_first_layer_into_the_second_eV": {"r²SCAN": {"electrons": 0.377, "holes": -0.088}, "HSE06": {"electrons": 0.555, "holes": -0.062}, "dielectric-dependent hybrid": {"electrons": 0.536, "holes": -0.003}, "that hybrid with spin–orbit coupling": {"electrons": 0.555, "holes": -0.002}}, "calculated_alignment": "between straddling and staggered, as one barrier is under 0.1 eV", "layers": [{"material": "KTa₀.₂₅Nb₀.₇₅O₃", "is_an_ordered_model_of_an_alloy": true, "strains_along_the_cell_vectors_in_the_plane_percent": [-0.25, -0.25], "principal_strains_in_the_plane_percent": [-0.25, -0.25], "strain_along_the_growth_percent": 0.1, "mean_bonds_A": {"Ta–O": 1.993, "Nb–O": 1.995}, "mean_B_O_B_angles_degrees": {"in the plane": 180.0, "across the plane": 180.0}, "electronic_permittivity_r2scan": 5.51, "share_of_exact_exchange": 0.182, "orbitals_of_the_edges_r2scan": {"valence": {"O 2p": 1.0}, "conduction": {"Ta 5d": 0.015, "Nb 4d": 0.985}}, "gap_eV": {"r²SCAN": 2.002, "HSE06": 2.89, "dielectric-dependent hybrid": 3.06, "that hybrid with spin–orbit coupling": 3.036}, "structure_before_relaxing_A": {"symbols": ["O", "O", "O", "O", "O", "O", "O", "O", "O", "O", "O", "O", "Ta", "Nb", "Nb", "Nb", "K", "K", "K", "K"], "cell": [[5.635, 0.0, 0.0], [0.0, 5.635, 0.0], [0.0, 0.0, 8.000903]], "positions": [[1.267875, 1.549625, -0.20002], [4.085375, 1.267875, 0.20002], [1.549625, 4.367125, -0.20002], [4.367125, 4.085375, 0.20002], [0.281754, 0.0, 2.000226], [2.535746, 2.8175, 2.000226], [1.267875, 1.549625, 4.200471], [4.085375, 1.267875, 3.800432], [1.549625, 4.367125, 4.200471], [4.367125, 4.085375, 3.800432], [-0.281754, 0.0, 6.000677], [3.099254, 2.8175, 6.000677], [0.0, 0.0, 0.0], [2.8175, 2.8175, 0.0], [0.0, 0.0, 4.000452], [2.8175, 2.8175, 4.000452], [2.8175, 0.0, 2.000226], [0.0, 2.8175, 2.000226], [2.8175, 0.0, 6.000677], [0.0, 2.8175, 6.000677]]}, "structure_after_relaxing_A": {"symbols": ["O", "O", "O", "O", "O", "O", "O", "O", "O", "O", "O", "O", "Ta", "Nb", "Nb", "Nb", "K", "K", "K", "K"], "cell": [[5.635, 0.0, 0.0], [0.0, 5.635, 0.0], [4e-06, 1e-05, 7.997177]], "positions": [[1.407776, 1.407808, 7.997164], [4.22721, 1.407784, 8e-06], [1.407794, 4.227225, 7.997169], [4.227228, 4.227201, 1.3e-05], [2.3e-05, -2e-06, 1.997336], [2.817474, 2.817501, 1.999544], [1.408547, 1.408555, 3.998597], [4.226454, 1.408529, 3.998577], [1.40855, 4.226481, 3.998601], [4.226457, 4.226455, 3.99858], [5.63498, 1.2e-05, 5.999841], [2.81753, 2.817508, 5.997633], [-0.0, 0.0, 0.0], [2.8175, 2.8175, 0.0], [2e-06, 5e-06, 3.998589], [2.817502, 2.817505, 3.998589], [2.817493, -7e-06, 2.00226], [7e-06, 2.817495, 2.00228], [2.81751, 1.7e-05, 5.994917], [-3e-06, 2.817515, 5.994898]]}}, {"material": "Ba₀.₅Sr₀.₅Sn₀.₂₅Ti₀.₇₅O₃", "is_an_ordered_model_of_an_alloy": true, "strains_along_the_cell_vectors_in_the_plane_percent": [0.0, 0.0], "principal_strains_in_the_plane_percent": [0.0, 0.0], "strain_along_the_growth_percent": 0.1, "mean_bonds_A": {"Sn–O": 2.045, "Ti–O": 1.976}, "mean_B_O_B_angles_degrees": {"in the plane": 178.2, "across the plane": 180.0}, "electronic_permittivity_r2scan": 5.21, "share_of_exact_exchange": 0.192, "orbitals_of_the_edges_r2scan": {"valence": {"O 2p": 0.997}, "conduction": {"Ti 3d": 0.999}}, "gap_eV": {"r²SCAN": 2.291, "HSE06": 3.383, "dielectric-dependent hybrid": 3.593, "that hybrid with spin–orbit coupling": 3.589}, "structure_before_relaxing_A": {"symbols": ["O", "O", "O", "O", "O", "O", "O", "O", "O", "O", "O", "O", "Sn", "Ti", "Ti", "Ti", "Ba", "Sr", "Ba", "Sr"], "cell": [[5.635, 0.0, 0.0], [0.0, 5.635, 0.0], [0.0, 0.0, 7.969]], "positions": [[1.267875, 1.549625, -0.199227], [4.085375, 1.267875, 0.199227], [1.549625, 4.367125, -0.199227], [4.367125, 4.085375, 0.199227], [0.281747, 0.0, 1.99225], [2.535753, 2.8175, 1.99225], [1.267875, 1.549625, 4.183727], [4.085375, 1.267875, 3.785273], [1.549625, 4.367125, 4.183727], [4.367125, 4.085375, 3.785273], [-0.281747, 0.0, 5.97675], [3.099247, 2.8175, 5.97675], [0.0, 0.0, 0.0], [2.8175, 2.8175, 0.0], [0.0, 0.0, 3.9845], [2.8175, 2.8175, 3.9845], [2.8175, 0.0, 1.99225], [0.0, 2.8175, 1.99225], [2.8175, 0.0, 5.97675], [0.0, 2.8175, 5.97675]]}, "structure_after_relaxing_A": {"symbols": ["O", "O", "O", "O", "O", "O", "O", "O", "O", "O", "O", "O", "Sn", "Ti", "Ti", "Ti", "Ba", "Sr", "Ba", "Sr"], "cell": [[5.635, 0.0, 0.0], [0.0, 5.635, 0.0], [-0.000228, 5.1e-05, 7.977059]], "positions": [[1.418827, 1.467239, 7.976992], [4.212403, 1.46379, 0.000186], [1.422369, 4.171261, 7.976873], [4.215945, 4.167812, 6.7e-05], [5.7e-05, -8e-05, 2.051719], [2.817185, 2.817578, 2.013675], [1.387883, 1.430887, 3.988645], [4.24746, 1.431434, 3.988366], [1.387312, 4.203617, 3.988693], [4.246889, 4.204164, 3.988415], [5.634715, 0.00013, 5.92534], [2.817587, 2.817473, 5.963384], [0.0, 0.0, 0.0], [2.8175, 2.8175, 0.0], [-0.000114, 2.5e-05, 3.98853], [2.817386, 2.817525, 3.98853], [2.817368, 6.4e-05, 2.023221], [-6.4e-05, 2.817445, 2.039019], [2.817404, -1.3e-05, 5.953838], [-0.000164, 2.817606, 5.93804]]}}], "superlattice": {"thicknesses_A": {"Ba₀.₅Sr₀.₅Sn₀.₂₅Ti₀.₇₅O₃": 21.9, "KTa₀.₂₅Nb₀.₇₅O₃": 26.0}, "atoms_held": [1, 3, 6, 8, 11, 14, 17, 20, 23, 26, 29, 31, 34, 36, 39, 42, 45, 48, 51, 53, 56, 59, 63, 66, 70, 73, 76, 79, 82, 85, 89, 92, 95, 98, 102, 105, 108, 111, 115, 118], "structure_before_relaxing_A": {"symbols": ["O", "O", "O", "O", "O", "O", "O", "O", "O", "O", "O", "O", "O", "O", "O", "O", "O", "O", "O", "O", "O", "O", "O", "O", "O", "O", "O", "O", "O", "O", "O", "O", "O", "Sn", "Sn", "Sn", "Ti", "Ti", "Ti", "Ti", "Ti", "Ti", "Ti", "Ti", "Ba", "Ba", "Ba", "Sr", "Sr", "Sr", "Ba", "Ba", "Sr", "Sr", "Sr", "O", "O", "O", "O", "O", "O", "O", "O", "O", "O", "O", "O", "O", "O", "O", "O", "O", "O", "O", "O", "O", "O", "O", "O", "O", "O", "O", "O", "O", "O", "O", "O", "O", "O", "O", "O", "O", "O", "O", "Ta", "Ta", "Ta", "Nb", "Nb", "Nb", "Nb", "Nb", "Nb", "Nb", "Nb", "Nb", "Nb", "K", "K", "K", "K", "K", "K", "K", "K", "K", "K", "K", "K", "K"], "cell": [[5.635, 0.0, 0.0], [0.0, 5.635, 0.0], [-0.000614, 0.000173, 47.927738]], "positions": [[1.418441, 1.467361, 47.92767], [1.418827, 1.467239, 7.976992], [1.418599, 1.46729, 15.954051], [4.212175, 1.463841, 7.977245], [4.211947, 1.463892, 15.954304], [1.421983, 4.171383, 47.927551], [1.422369, 4.171261, 7.976873], [1.422141, 4.171312, 15.953932], [4.215717, 4.167863, 7.977126], [4.215489, 4.167914, 15.954185], [5.7e-05, 5.63492, 2.051719], [5.634829, 5.634971, 10.028778], [5.634601, 5.635022, 18.005837], [2.817185, 2.817578, 2.013675], [2.816957, 2.817629, 9.990734], [2.816729, 2.81768, 17.967793], [1.387883, 1.430887, 3.988645], [1.387655, 1.430938, 11.965704], [1.387427, 1.430989, 19.942763], [4.24746, 1.431434, 3.988366], [4.247232, 1.431485, 11.965425], [4.247004, 1.431536, 19.942484], [1.387312, 4.203617, 3.988693], [1.387084, 4.203668, 11.965752], [1.386856, 4.203719, 19.942811], [4.246889, 4.204164, 3.988415], [4.246661, 4.204215, 11.965474], [4.246433, 4.204266, 19.942533], [5.634715, 0.00013, 5.92534], [5.634487, 0.000181, 13.902399], [2.817587, 2.817473, 5.963384], [2.817359, 2.817524, 13.940443], [2.817131, 2.817575, 21.917502], [0.0, 0.0, -0.0], [5.634772, 5.1e-05, 7.977059], [5.634544, 0.000102, 15.954118], [2.817272, 2.817551, 7.977059], [2.817044, 2.817602, 15.954118], [5.634886, 2.5e-05, 3.98853], [5.634658, 7.6e-05, 11.965589], [5.63443, 0.000127, 19.942648], [2.817386, 2.817525, 3.98853], [2.817158, 2.817576, 11.965589], [2.81693, 2.817627, 19.942648], [2.817368, 6.4e-05, 2.023221], [2.81714, 0.000115, 10.00028], [2.816912, 0.000166, 17.977339], [5.634936, 2.817445, 2.039019], [5.634708, 2.817496, 10.016078], [5.63448, 2.817547, 17.993137], [2.817404, 5.634987, 5.953838], [2.817176, 5.635038, 13.930897], [5.634836, 2.817606, 5.93804], [5.634608, 2.817657, 13.915099], [5.63438, 2.817708, 21.892158], [1.407146, 1.407941, 23.936193], [1.40715, 1.407951, 31.93337], [1.407154, 1.407961, 39.930547], [4.226584, 1.407927, 23.936214], [4.226588, 1.407937, 31.933391], [4.226592, 1.407947, 39.930568], [4.22721, 1.407784, 8e-06], [1.407164, 4.227358, 23.936198], [1.407168, 4.227368, 31.933375], [1.407172, 4.227378, 39.930552], [4.226602, 4.227344, 23.936219], [4.226606, 4.227354, 31.933396], [4.22661, 4.227364, 39.930573], [4.227228, 4.227201, 1.3e-05], [5.634397, 0.000141, 25.933542], [5.634401, 0.000151, 33.930719], [5.634405, 0.000161, 41.927896], [2.816848, 2.817644, 25.93575], [2.816852, 2.817654, 33.932927], [2.816856, 2.817664, 41.930104], [1.407921, 1.408698, 27.934803], [1.407925, 1.408708, 35.93198], [1.407929, 1.408718, 43.929157], [4.225828, 1.408672, 27.934783], [4.225832, 1.408682, 35.93196], [4.225836, 1.408692, 43.929137], [1.407924, 4.226624, 27.934807], [1.407928, 4.226634, 35.931984], [1.407932, 4.226644, 43.929161], [4.225831, 4.226598, 27.934786], [4.225835, 4.226608, 35.931963], [4.225839, 4.226618, 43.92914], [5.63435, 0.000145, 21.93887], [5.634354, 0.000155, 29.936047], [5.634358, 0.000165, 37.933224], [5.634362, 0.000175, 45.930401], [2.816904, 2.817651, 29.933839], [2.816908, 2.817661, 37.931016], [2.816912, 2.817671, 45.928193], [5.634374, 0.000143, 23.936206], [5.634378, 0.000153, 31.933383], [5.634382, 0.000163, 39.93056], [2.816874, 2.817643, 23.936206], [2.816878, 2.817653, 31.933383], [2.816882, 2.817663, 39.93056], [2.8175, 2.8175, -0.0], [5.634376, 0.000148, 27.934795], [5.63438, 0.000158, 35.931972], [5.634384, 0.000168, 43.929149], [2.816876, 2.817648, 27.934795], [2.81688, 2.817658, 35.931972], [2.816884, 2.817668, 43.929149], [2.816867, 0.000136, 25.938466], [2.816871, 0.000146, 33.935643], [2.816875, 0.000156, 41.93282], [5.634381, 2.817638, 25.938486], [5.634385, 2.817648, 33.935663], [5.634389, 2.817658, 41.93284], [2.81688, 0.00015, 21.933946], [2.816884, 0.00016, 29.931123], [2.816888, 0.00017, 37.9283], [2.816892, 0.00018, 45.925477], [5.634371, 2.817658, 29.931104], [5.634375, 2.817668, 37.928281], [5.634379, 2.817678, 45.925458]]}, "structure_after_relaxing_A": {"symbols": ["O", "O", "O", "O", "O", "O", "O", "O", "O", "O", "O", "O", "O", "O", "O", "O", "O", "O", "O", "O", "O", "O", "O", "O", "O", "O", "O", "O", "O", "O", "O", "O", "O", "Sn", "Sn", "Sn", "Ti", "Ti", "Ti", "Ti", "Ti", "Ti", "Ti", "Ti", "Ba", "Ba", "Ba", "Sr", "Sr", "Sr", "Ba", "Ba", "Sr", "Sr", "Sr", "O", "O", "O", "O", "O", "O", "O", "O", "O", "O", "O", "O", "O", "O", "O", "O", "O", "O", "O", "O", "O", "O", "O", "O", "O", "O", "O", "O", "O", "O", "O", "O", "O", "O", "O", "O", "O", "O", "O", "Ta", "Ta", "Ta", "Nb", "Nb", "Nb", "Nb", "Nb", "Nb", "Nb", "Nb", "Nb", "Nb", "K", "K", "K", "K", "K", "K", "K", "K", "K", "K", "K", "K", "K"], "cell": [[5.635, 0.0, 0.0], [0.0, 5.635, 0.0], [-0.000614, 0.000173, 47.927738]], "positions": [[1.421488, 1.448334, 0.081273], [1.418827, 1.467239, 7.976992], [1.422556, 1.466735, 15.956934], [4.212175, 1.463841, 7.977245], [4.212009, 1.466599, 15.955474], [1.421719, 4.18692, 0.081212], [1.422369, 4.171261, 7.976873], [1.422929, 4.169023, 15.956681], [4.215717, 4.167863, 7.977126], [4.212338, 4.168489, 15.95514], [0.013707, 1e-05, 2.064097], [5.634829, 5.634971, 10.028778], [5.617663, -0.000105, 18.01766], [2.844089, 2.817528, 2.047869], [2.816957, 2.817629, 9.990734], [2.790131, 2.817915, 17.980597], [1.425412, 1.446378, 4.009391], [1.387655, 1.430938, 11.965704], [1.327819, 1.424141, 19.954394], [4.287513, 1.419792, 4.007946], [4.247232, 1.431485, 11.965425], [4.214745, 1.463248, 19.955976], [1.425086, 4.188362, 4.009381], [1.387084, 4.203668, 11.965752], [1.327604, 4.211585, 19.954634], [4.287183, 4.215597, 4.00802], [4.246661, 4.204215, 11.965474], [4.214376, 4.172684, 19.956159], [0.015044, 0.000114, 5.93496], [5.634487, 0.000181, 13.902399], [2.843451, 2.817504, 5.980335], [2.817359, 2.817524, 13.940443], [2.775014, 2.817786, 21.962279], [5.63137, 0.000208, 47.906111], [5.634772, 5.1e-05, 7.977059], [0.003331, 0.000209, 15.966767], [2.817272, 2.817551, 7.977059], [2.824932, 2.817682, 15.940116], [5.539755, 5.635036, 3.991174], [5.634658, 7.6e-05, 11.965589], [0.120612, 0.000409, 19.974933], [2.713752, 2.817516, 4.016999], [2.817158, 2.817576, 11.965589], [2.951643, 2.817928, 19.909245], [2.797142, 2.7e-05, 2.056739], [2.81714, 0.000115, 10.00028], [2.844523, 0.000328, 18.011395], [5.587202, 2.817518, 2.079604], [5.634708, 2.817496, 10.016078], [0.062267, 2.817962, 17.993314], [2.798549, 2.3e-05, 5.970616], [2.817176, 5.635038, 13.930897], [5.588655, 2.817484, 5.961064], [5.634608, 2.817657, 13.915099], [0.077853, 2.817911, 21.807451], [1.361073, 1.429853, 23.893593], [1.40715, 1.407951, 31.93337], [1.430604, 1.409541, 39.921766], [4.220415, 1.42095, 23.896463], [4.226588, 1.407937, 31.933391], [4.24694, 1.411917, 39.924874], [4.211377, 1.4451, 0.080627], [1.360838, 4.205526, 23.893394], [1.407168, 4.227368, 31.933375], [1.431696, 4.228603, 39.921774], [4.22015, 4.214979, 23.896598], [4.226606, 4.227354, 31.933396], [4.246724, 4.224772, 39.92513], [4.211608, 4.1897, 0.080645], [5.614303, 0.000171, 25.917118], [5.634401, 0.000151, 33.930719], [0.022636, 0.000676, 41.910728], [2.794057, 2.81772, 25.929298], [2.816852, 2.817654, 33.932927], [2.830834, 2.81789, 41.919171], [1.36934, 1.407922, 27.92707], [1.407925, 1.408708, 35.93198], [1.444892, 1.411625, 43.910842], [4.189047, 1.405515, 27.926233], [4.225832, 1.408682, 35.93196], [4.253006, 1.414148, 43.907312], [1.369237, 4.227091, 27.927127], [1.407928, 4.226634, 35.931984], [1.444877, 4.223901, 43.910924], [4.189165, 4.229468, 27.926219], [4.225835, 4.226608, 35.931963], [4.253115, 4.221192, 43.90737], [5.610861, 0.000361, 21.952256], [5.622371, 0.000132, 29.932652], [5.634358, 0.000165, 37.933224], [0.016304, 0.000298, 45.865719], [2.803478, 2.817666, 29.933339], [2.816908, 2.817661, 37.931016], [2.828065, 2.817796, 45.931357], [0.058465, 0.000357, 23.923507], [5.634378, 0.000153, 31.933383], [5.558842, 5.632874, 39.936179], [2.882609, 2.817878, 23.887686], [2.816878, 2.817653, 31.933383], [2.73976, 2.815096, 39.909554], [2.811475, 2.817702, 47.879932], [0.108882, 0.000231, 27.935234], [5.63438, 0.000158, 35.931972], [5.520123, 3.6e-05, 43.93349], [2.928162, 2.817715, 27.914417], [2.81688, 2.817658, 35.931972], [2.706774, 2.817528, 43.879641], [2.852418, 0.00026, 25.922294], [2.816871, 0.000146, 33.935643], [2.777453, 5.634258, 41.914571], [0.038725, 2.817809, 25.934359], [5.634385, 2.817648, 33.935663], [5.589517, 2.817268, 41.914352], [2.855205, 0.000411, 21.864056], [2.840034, 0.000169, 29.936103], [2.816888, 0.00017, 37.9283], [2.788692, 0.000162, 45.913303], [0.022437, 2.817701, 29.936446], [5.634375, 2.817668, 37.928281], [5.60786, 2.817675, 45.918429]]}}, "run_times": ["r²SCAN relaxation of a strained layer in the DFT code, 4 runs (20 atoms): 37 to 73 s each on 16 vCPUs (AMD EPYC, Intel Xeon).", "r²SCAN bands and permittivity of a strained layer in the DFT code, 2 runs (20 atoms): 71 to 163 s each on 16 vCPUs (Intel Xeon).", "r²SCAN, HSE06, dielectric-dependent hybrid and spin–orbit levels of a strained layer in the DFT code, 2 runs (20 atoms): 148 to 508 s each on 16 vCPUs (Intel Xeon).", "r²SCAN relaxation of the superlattice (120 atoms): 705 s on 16 vCPUs (Intel Xeon).", "r²SCAN relaxation of the superlattice (120 atoms): 330 s on 16 vCPUs (Intel Xeon)."]}